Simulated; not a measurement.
{"material": "Pt₃Ga on AlN(000-1)", "family": "contacts to nitride semiconductors", "design": {"semiconductor": "AlN", "face": "(000-1)", "contact": "Pt3Ga"}, "name": "Pt₃Ga on AlN(000-1)", "semiconductor": "AlN", "semiconductor_face": "(000-1)", "contact": "Pt3Ga", "contact_structure": "relaxed from COD 1523390", "contact_space_group": "P4/mbm", "spin": "none, so any magnetic order is left out", "terminating_element": null, "segregated_element": null, "method": "Periodic cells of alternating semiconductor and contact, each with two interfaces and its own orientation of the contact, which takes the strain. The learned potential PET-MAD chose each cell's endings and arrangement. Our DFT code then relaxed all but the semiconductor's middle in r²SCAN (PAW, 480 eV). A barrier joins r²SCAN's Fermi level to the bulk's HSE06 band edges through the electrostatic potential in that middle, with spin–orbit coupling in the valence edge. It is the named face's, and the interface energy is the mean of that face's and the opposite one's. The interface energy is against the bulk semiconductor and the strained contact, whose strain energy is the learned potential's, at the chemical potentials given, which are in the middle of any range that is left free, and against the pure element for any added atoms. That with no reservoir has each cell at the potentials that favour it least, of those that the two crystals allow. A relaxation has settled once its forces are under 0.12 eV/Å and the next step promises under 0.03 eV, or once they are under 0.35 eV/Å and two steps have gained under 0.03 eV.", "check_against_measurements": {"summary": "This method failed its comparison with measurements on such contacts. Against published electron barriers of 13 contacts on GaN and AlN, it was 1.16 eV off (root mean square), though studies of n-type and p-type layers differ by more than that among themselves. Within one study, the difference between two contacts was 1.00 eV off, which is worse than the 0.42 eV of predicting none. AlGaN₂, BN, most compounds and interface energies are unchecked. That comparison came before the search was made to favour stoichiometric faces, and a rerun of most of its cases was still worse than predicting none. The calculated gaps of GaN and AlN are 3.15 and 5.61 eV, against a measured 3.43 (Liu et al., MRS Proceedings) and 6.02 (Physical Review B 82, 075208, 2010). So these values are this method's, and aren't known to be a real contact's.", "properties": {}}, "notes": ["with one cell, the barrier is that of the arrangement found, and another search could give a different one", "on this polar face the barrier is rough, as the potential's slope in the semiconductor's middle is followed in a straight line to the face", "every interface is clean and at 0 K; the search lets the outer 3 to 4 Å of each crystal mix, which for a reactive metal can take up most or all of the contact, as that may be only 11 Å thick", "the search is short and can miss the lowest arrangement, and the barriers have no image lowering or band bending", "the k-mesh is shifted to leave out the zone's centre, so states at a band's very edge aren't sampled; a negative barrier means that the Fermi level lies in the band, and its size is rough", "VASP supplied the band edges' small steps from the k-mesh to the true extrema, and the spin–orbit shift", "in choosing the cells, any more or less N than a stoichiometric face has was priced at whichever end of the semiconductor's range of chemical potentials favours it least", "the search could add or remove outer atoms, so the element that meets the contact needn't be the one that usually ends this face"], "electron_barrier_eV": 3.47, "hole_barrier_eV": 2.14, "hse06_band_gap_eV": 5.61, "interface_energy_J_per_m2": 1.52, "interface_energy_with_no_reservoir_J_per_m2": 1.83, "values_are": "means over the cells", "cells_without_a_result": 0, "barrier_standard_error_eV": 0.27, "barrier_standard_error_is": "from the 0.27 eV by which such a contact's cells usually scatter", "chemical_potentials_against_the_elements_eV": {"Al": -1.63, "N": -1.63, "Pt": -0.32, "Ga": -0.96}, "cells": [{"contact_face": "(101)", "contact_strains_percent": [-2.2, -3.3], "area_angstrom2": 50.1, "formula": "Al54Ga15N54Pt39", "electron_barrier_eV": 3.47, "hole_barrier_eV": 2.14, "interface_energy_J_per_m2": 1.52, "rough_electron_barrier_at_the_opposite_face_eV": 3.39, "k_mesh": [6, 4, 1], "largest_force_eV_per_angstrom": 0.116, "relaxation_settled": true, "thickest_mixed_layer_angstrom": 0.0, "contact_atoms": 54, "contact_atoms_over_3.6_angstrom_from_the_semiconductors": 40, "structure_from_the_learned_potential": {"lattice_angstrom": [[4.659, 2.69, 0.0], [-4.659, 8.069, 0.0], [-0.215, -4.772, 39.0]], "species": ["Pt", "Pt", "Pt", "Pt", "Pt", "Ga", "Pt", "Ga", "Ga", "Ga", "Pt", "Pt", "Pt", "Pt", "Pt", "Pt", "Al", "Al", "Al", "Al", "Al", "Al", "N", "N", "N", "N", "N", "N", "Al", "Al", "Al", "Al", "Al", "Al", "N", "N", "N", "N", "N", "N", "Al", "Al", "Al", "Al", "Al", "Al", "N", "N", "N", "N", "N", "N", "Al", "Al", "Al", "Al", "Al", "Al", "N", "N", "N", "N", "N", "N", "Al", "Al", "Al", "Al", "Al", "Al", "N", "N", "N", "N", "N", "N", "Al", "Al", "Al", "Al", "Al", "Al", "N", "N", "N", "N", "N", "N", "Al", "Al", "Al", "Al", "Al", "Al", "N", "N", "N", "N", "N", "N", "Al", "Al", "Al", "Al", "Al", "Al", "N", "N", "N", "N", "N", "N", "Al", "Al", "Al", "Al", "Al", "Al", "N", "N", "N", "N", "N", "N", "Ga", "Ga", "Pt", "Ga", "Pt", "Pt", "Pt", "Pt", "Pt", "Pt", "Pt", "Pt", "Ga", "Ga", "Pt", "Ga", "Pt", "Pt", "Pt", "Pt", "Ga", "Pt", "Pt", "Ga", "Pt", "Pt", "Pt", "Pt", "Ga", "Pt", "Pt", "Ga", "Pt", "Pt", "Pt", "Pt", "Ga", "Pt"], "cartesian_positions_angstrom": [[-0.003, 1.018, -15.185], [2.22, 4.92, -15.156], [-1.997, 4.889, -15.041], [-2.41, 7.574, -15.196], [0.118, 6.599, -15.416], [-0.008, 9.06, -14.957], [2.426, 2.191, -15.178], [0.089, 3.571, -15.065], [-1.541, 6.345, -12.971], [3.111, 3.593, -12.961], [-4.012, 7.75, -12.688], [0.946, 2.359, -12.69], [0.957, 7.724, -12.722], [0.571, 5.064, -12.737], [-1.561, 3.375, -12.67], [-1.54, 8.821, -12.694], [-4.629, 8.04, -10.275], [1.515, 2.676, -10.275], [-1.541, 2.729, -10.272], [1.514, 8.057, -10.288], [0.03, 5.349, -10.301], [-1.543, 8.113, -10.281], [3.106, 3.584, -9.743], [-1.553, 6.277, -9.757], [1.553, 0.896, -9.641], [1.549, 6.276, -9.649], [0.002, 8.964, -9.62], [0.004, 3.59, -9.617], [3.106, 3.586, -7.789], [-1.552, 6.276, -7.797], [1.553, 0.896, -7.743], [1.551, 6.277, -7.751], [0.001, 8.965, -7.734], [0.0, 3.589, -7.734], [-1.555, 8.057, -7.176], [3.102, 5.369, -7.177], [1.563, 2.693, -7.173], [4.65, 2.696, -7.174], [-0.009, 5.388, -7.175], [-3.094, 5.383, -7.176], [1.559, 8.071, -5.271], [-1.553, 8.062, -5.27], [3.105, 5.374, -5.271], [-0.003, 5.384, -5.27], [-0.003, 0.003, -5.269], [1.558, 2.692, -5.269], [-0.0, 8.965, -4.688], [1.554, 0.896, -4.686], [1.553, 6.276, -4.686], [-1.553, 6.275, -4.676], [3.106, 3.586, -4.676], [-0.001, 3.586, -4.688], [0.0, 8.966, -2.781], [1.553, 0.897, -2.781], [1.553, 6.276, -2.781], [-1.553, 6.276, -2.781], [3.106, 3.586, -2.781], [0.0, 3.586, -2.781], [1.553, 8.069, -2.193], [-1.553, 8.069, -2.193], [3.106, 5.38, -2.193], [0.0, 5.38, -2.193], [0.0, 0.0, -2.193], [1.553, 2.69, -2.193], [1.553, 8.069, -0.294], [-1.553, 8.069, -0.294], [3.106, 5.38, -0.294], [0.0, 5.38, -0.294], [0.0, 0.0, -0.294], [1.553, 2.69, -0.294], [0.0, 8.966, 0.294], [1.553, 0.897, 0.294], [1.553, 6.276, 0.294], [-1.553, 6.276, 0.294], [3.106, 3.586, 0.294], [0.0, 3.586, 0.294], [0.0, 8.966, 2.193], [1.553, 0.897, 2.193], [1.553, 6.276, 2.193], [-1.553, 6.276, 2.193], [3.106, 3.586, 2.193], [0.0, 3.586, 2.193], [1.553, 8.069, 2.781], [-1.553, 8.069, 2.781], [3.106, 5.38, 2.781], [0.0, 5.38, 2.781], [0.0, 0.0, 2.781], [1.553, 2.69, 2.781], [1.55, 8.072, 4.679], [-1.553, 8.074, 4.682], [3.109, 5.375, 4.685], [0.002, 5.379, 4.68], [0.001, -0.001, 4.679], [1.557, 2.687, 4.678], [-0.003, 8.972, 5.283], [1.549, 0.896, 5.282], [1.554, 6.278, 5.261], [-1.555, 6.281, 5.261], [3.109, 3.576, 5.283], [0.008, 3.582, 5.267], [-1.561, 6.28, 7.154], [1.549, 6.279, 7.157], [0.009, 3.58, 7.164], [1.55, 0.9, 7.181], [3.115, 3.572, 7.186], [0.002, 8.978, 7.188], [-0.012, 5.378, 7.722], [3.106, 5.371, 7.722], [-3.106, 5.384, 7.752], [-1.56, 8.074, 7.768], [1.562, 2.681, 7.806], [0.015, 0.008, 7.83], [-1.557, 2.698, 9.6], [-0.02, 5.366, 9.612], [-1.532, 8.064, 9.652], [1.545, 8.065, 9.66], [1.563, 2.7, 9.717], [0.029, 0.002, 9.758], [0.008, 8.95, 10.214], [1.533, 6.264, 10.096], [-0.019, 3.58, 10.152], [-1.57, 6.271, 10.21], [3.123, 3.611, 10.262], [-3.056, 8.982, 10.373], [-1.274, 6.266, 12.153], [3.091, 4.15, 12.131], [-0.025, 8.528, 12.302], [-2.485, 8.912, 12.24], [1.387, 5.962, 12.18], [-0.396, 3.803, 12.221], [3.53, 2.506, 13.829], [-3.052, 7.191, 13.968], [1.367, 4.135, 14.38], [-1.048, 5.354, 14.525], [-0.609, 8.088, 14.86], [-0.878, 2.559, 14.538], [1.442, 6.747, 14.514], [1.338, 1.47, 14.767], [2.036, 2.8, 16.83], [-0.344, 9.581, 16.915], [2.071, 5.487, 16.858], [-0.463, 6.462, 17.135], [-2.985, 5.469, 16.59], [-2.577, 8.118, 16.806], [-0.226, 4.009, 16.684], [-0.276, 1.382, 16.915], [-1.789, 9.546, 19.136], [-1.802, 6.923, 19.313], [0.518, 2.818, 19.251], [0.918, 5.492, 19.434], [-1.591, 4.464, 18.861], [0.545, 8.143, 19.15], [2.941, 4.088, 19.121], [-4.092, 8.155, 19.182], [-1.102, 8.253, 21.496], [1.19, 6.945, 21.576], [3.6, 2.882, 21.475], [1.064, 3.863, 21.775], [-1.448, 2.857, 21.235], [-1.017, 5.526, 21.432], [1.266, 1.402, 21.406], [-3.4, 6.833, 21.526]]}, "structure_relaxed_in_r2scan": {"lattice_angstrom": [[4.659, 2.69, 0.0], [-4.659, 8.069, 0.0], [-0.173, -4.715, 39.009]], "species": ["Pt", "Pt", "Pt", "Pt", "Pt", "Ga", "Pt", "Ga", "Ga", "Ga", "Pt", "Pt", "Pt", "Pt", "Pt", "Pt", "Al", "Al", "Al", "Al", "Al", "Al", "N", "N", "N", "N", "N", "N", "Al", "Al", "Al", "Al", "Al", "Al", "N", "N", "N", "N", "N", "N", "Al", "Al", "Al", "Al", "Al", "Al", "N", "N", "N", "N", "N", "N", "Al", "Al", "Al", "Al", "Al", "Al", "N", "N", "N", "N", "N", "N", "Al", "Al", "Al", "Al", "Al", "Al", "N", "N", "N", "N", "N", "N", "Al", "Al", "Al", "Al", "Al", "Al", "N", "N", "N", "N", "N", "N", "Al", "Al", "Al", "Al", "Al", "Al", "N", "N", "N", "N", "N", "N", "Al", "Al", "Al", "Al", "Al", "Al", "N", "N", "N", "N", "N", "N", "Al", "Al", "Al", "Al", "Al", "Al", "N", "N", "N", "N", "N", "N", "Ga", "Ga", "Pt", "Ga", "Pt", "Pt", "Pt", "Pt", "Pt", "Pt", "Pt", "Pt", "Ga", "Ga", "Pt", "Ga", "Pt", "Pt", "Pt", "Pt", "Ga", "Pt", "Pt", "Ga", "Pt", "Pt", "Pt", "Pt", "Ga", "Pt", "Pt", "Ga", "Pt", "Pt", "Pt", "Pt", "Ga", "Pt"], "cartesian_positions_angstrom": [[0.022, 1.093, -15.246], [2.225, 4.939, -15.157], [-2.026, 4.904, -15.007], [-2.417, 7.599, -15.192], [0.098, 6.588, -15.404], [0.006, 9.058, -14.984], [2.485, 2.202, -15.12], [0.07, 3.618, -15.098], [-1.548, 6.345, -12.946], [3.106, 3.612, -12.955], [-4.049, 7.772, -12.716], [0.949, 2.384, -12.708], [0.959, 7.752, -12.716], [0.558, 5.078, -12.745], [-1.546, 3.374, -12.65], [-1.53, 8.796, -12.68], [-4.631, 8.029, -10.288], [1.513, 2.675, -10.283], [-1.539, 2.721, -10.262], [1.516, 8.053, -10.286], [0.031, 5.341, -10.304], [-1.537, 8.106, -10.274], [3.107, 3.576, -9.74], [-1.55, 6.271, -9.749], [1.551, 0.891, -9.649], [1.549, 6.27, -9.648], [0.006, 8.96, -9.607], [0.005, 3.584, -9.607], [3.106, 3.58, -7.797], [-1.551, 6.271, -7.803], [1.553, 0.893, -7.753], [1.551, 6.273, -7.754], [0.003, 8.963, -7.735], [0.003, 3.586, -7.734], [-1.555, 8.055, -7.173], [3.103, 5.365, -7.174], [1.564, 2.687, -7.169], [4.653, 2.695, -7.169], [-0.007, 5.386, -7.169], [-3.093, 5.378, -7.171], [1.56, 8.069, -5.272], [-1.554, 8.062, -5.273], [3.104, 5.372, -5.273], [-0.004, 5.382, -5.271], [-0.003, 0.002, -5.271], [1.559, 2.689, -5.271], [0.0, 8.964, -4.686], [1.554, 0.895, -4.682], [1.553, 6.275, -4.682], [-1.552, 6.275, -4.674], [3.106, 3.585, -4.674], [-0.0, 3.584, -4.686], [0.0, 8.966, -2.781], [1.553, 0.897, -2.781], [1.553, 6.276, -2.781], [-1.553, 6.276, -2.781], [3.106, 3.586, -2.781], [0.0, 3.586, -2.781], [1.553, 8.069, -2.193], [-1.553, 8.069, -2.193], [3.106, 5.38, -2.193], [0.0, 5.38, -2.193], [0.0, 0.0, -2.193], [1.553, 2.69, -2.193], [1.553, 8.069, -0.294], [-1.553, 8.069, -0.294], [3.106, 5.38, -0.294], [0.0, 5.38, -0.294], [0.0, 0.0, -0.294], [1.553, 2.69, -0.294], [0.0, 8.966, 0.294], [1.553, 0.897, 0.294], [1.553, 6.276, 0.294], [-1.553, 6.276, 0.294], [3.106, 3.586, 0.294], [0.0, 3.586, 0.294], [0.0, 8.966, 2.193], [1.553, 0.897, 2.193], [1.553, 6.276, 2.193], [-1.553, 6.276, 2.193], [3.106, 3.586, 2.193], [0.0, 3.586, 2.193], [1.553, 8.069, 2.781], [-1.553, 8.069, 2.781], [3.106, 5.38, 2.781], [0.0, 5.38, 2.781], [0.0, 0.0, 2.781], [1.553, 2.69, 2.781], [1.549, 8.07, 4.682], [-1.554, 8.073, 4.685], [3.108, 5.373, 4.687], [-0.001, 5.376, 4.682], [-0.0, -0.003, 4.681], [1.555, 2.685, 4.68], [-0.003, 8.971, 5.282], [1.548, 0.895, 5.277], [1.553, 6.275, 5.253], [-1.556, 6.28, 5.255], [3.108, 3.574, 5.278], [0.007, 3.579, 5.266], [-1.563, 6.274, 7.152], [1.547, 6.273, 7.15], [0.007, 3.574, 7.169], [1.548, 0.896, 7.179], [3.114, 3.567, 7.186], [0.002, 8.973, 7.194], [-0.013, 5.376, 7.711], [3.1, 5.365, 7.713], [-3.104, 5.372, 7.737], [-1.564, 8.068, 7.754], [1.562, 2.677, 7.798], [0.015, 0.008, 7.822], [-1.562, 2.695, 9.599], [-0.026, 5.359, 9.607], [-1.534, 8.061, 9.646], [1.54, 8.054, 9.652], [1.556, 2.696, 9.721], [0.028, -0.007, 9.762], [0.009, 8.942, 10.178], [1.526, 6.252, 10.103], [-0.027, 3.575, 10.134], [-1.576, 6.265, 10.192], [3.121, 3.606, 10.262], [-3.054, 8.978, 10.378], [-1.297, 6.26, 12.135], [3.136, 4.146, 12.13], [-0.014, 8.494, 12.292], [-2.446, 8.914, 12.245], [1.363, 5.9, 12.172], [-0.432, 3.792, 12.234], [3.552, 2.507, 13.844], [-3.029, 7.196, 13.952], [1.381, 4.14, 14.333], [-1.034, 5.359, 14.51], [-0.594, 8.084, 14.87], [-0.86, 2.542, 14.568], [1.467, 6.738, 14.501], [1.348, 1.466, 14.752], [1.988, 2.81, 16.801], [-0.34, 9.577, 16.909], [2.046, 5.478, 16.846], [-0.466, 6.481, 17.152], [-2.966, 5.479, 16.559], [-2.592, 8.13, 16.804], [-0.255, 4.016, 16.666], [-0.31, 1.357, 16.988], [-1.74, 9.62, 19.092], [-1.787, 6.917, 19.293], [0.558, 2.846, 19.266], [0.912, 5.53, 19.447], [-1.574, 4.449, 18.846], [0.576, 8.186, 19.149], [2.945, 4.124, 19.14], [-4.012, 8.183, 19.261], [-1.17, 8.252, 21.421], [1.196, 6.932, 21.587], [3.571, 2.873, 21.5], [1.064, 3.913, 21.794], [-1.424, 2.856, 21.24], [-1.056, 5.53, 21.439], [1.252, 1.43, 21.452], [-3.445, 6.794, 21.61]]}}], "notes_on_the_results": {"notes": ["the search could add or remove atoms at the chemical potentials given, as if from a reservoir, and the interface energy includes what that gained; had the two crystals been their only source, with pure elements left over, the same cells would give 1.83 J/m², or less if those elements reacted in turn"]}, "run_times": ["structure search with the learned potential PET-MAD (162 atoms): 815 s on 16 vCPUs (AMD EPYC).", "r²SCAN relaxation in our DFT code (162 atoms): 332 s on 16 vCPUs (Intel Xeon).", "r²SCAN single point in our DFT code (162 atoms): 2,322 s on 16 vCPUs (Intel Xeon)."]}